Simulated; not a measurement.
{"material": "amorphous Mg₄₈Si₃₇Ta₁₅ oxide", "family": "silicate, aluminate and oxynitride glasses", "design": {"Al": 0, "Mg": 48, "Sr": 0, "La": 0, "Y": 0, "Sc": 0, "Ta": 15, "Ti": 0, "nitrogen": 0}, "nominal_atomic_percent": {"Mg": 18.5, "Si": 14.26, "Ta": 5.78, "O": 61.46}, "method": "A learned potential (a NEP fitted to r²SCAN) cooled 16 melts of about 400 atoms from 3747 K at 7 K/ps in LAMMPS. Anions were kept from pairing in the melts, and any percentage of N in the name is of the anions. The densities and neighbours are the potential's, at 300 K, over the 16 that stayed amorphous. The mean coordination counts the anions around a cation, which lie within 2.7 Å of Mg, 2.1 Å of Si and 2.6 Å of Ta. The neighbours are counted in the same way. The rest are means over small cells, which the potential quenched faster. r²SCAN in the DFT code relaxed the atoms without spin, in a cell whose volume the potential had set, and HSE06 was run on the result. A gap lies between a cell's highest filled and lowest empty levels at Γ, so tail and defect states count. The formation energy is from the elements' crystals and O₂ and N₂ molecules, with no correction. The quench is many orders of magnitude faster than any real melt's, and the glass has no hydrogen or pores, so a deposited film may be denser or lighter. This composition may crystallise or unmix when it is really melted.", "check_against_measurements": {"summary": "This method's density was compared with 56 measurements on bulk silicate, aluminate and oxynitride glasses, of which 23 were new after the potential's last refit. It was 4% low on average and 11% low at worst, in the only glass with Ta, and a change between two glasses was off by 3.7% (root mean square). Only one glass had Ti, and every one with nitrogen also had Mg, Sr, Sc, Y or La. The number density is the same quantity over the known mean mass, so it has the same errors. No deposited film was compared, and nor was any gap, formation energy or coordination number.", "properties": {"density": {"bar": "met", "least_change_taken_as_resolved": "8%"}, "number density": {"bar": "met", "least_change_taken_as_resolved": "8%"}}}, "density_g_per_cm3": {"mean": 3.751, "standard_error": 0.013}, "atoms_per_nm3": {"mean": 78.457, "standard_error": 0.144}, "mean_coordination": {"mean": 4.679, "standard_error": 0.01}, "formation_energy_ev_per_atom": {"mean": -2.932, "standard_error": 0.003}, "r2scan_gap_ev": {"mean": 4.074, "standard_error": 0.172}, "hse06_gap_ev": {"mean": 5.238, "standard_error": 0.178}, "each_glass_density_g_per_cm3": [3.819, 3.801, 3.708, 3.704, 3.679, 3.709, 3.802, 3.798, 3.732, 3.802, 3.75, 3.672, 3.69, 3.769, 3.763, 3.816], "neighbours": {"Mg": {"O": {"number": 4.912, "distance_angstrom": 2.091}}, "Si": {"O": {"number": 4.002, "distance_angstrom": 1.634}}, "Ta": {"O": {"number": 5.603, "distance_angstrom": 1.995}}}, "small_cells": {"asked": 6, "relaxed": 6, "with_hse06": 6, "whose_relaxation_ended_early": 0, "with_crystalline_order": 0}, "run_times": ["a learned potential's quench at 7 K/ps in LAMMPS, 4 melts to a run, 4 runs (399 to 403 atoms): 4,121 to 4,213 s each on 4 vCPUs (AMD EPYC).", "a learned potential's quench of 6 small cells in LAMMPS (80 atoms): 203 s on 4 vCPUs (AMD EPYC).", "r²SCAN relaxation, 6 runs (77 to 84 atoms): 22 to 81 s each on 16 vCPUs (AMD EPYC, Intel Xeon).", "r²SCAN single point, 6 runs (77 to 84 atoms): 6 to 21 s each on 16 vCPUs (AMD EPYC, Intel Xeon).", "HSE06 single point, 6 runs (77 to 84 atoms): 12 to 44 s each on 16 vCPUs (AMD EPYC, Intel Xeon)."]}